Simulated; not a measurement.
{"material": "amorphous SiO₂/largely crystalline HfO₂ with an oxide layer of 50% B and 50% Sr", "family": "dipole layers between amorphous silica and largely crystalline hafnia", "design": {"dopant": "B", "codopant": "Sr", "share": 50}, "added_cations_1e14_per_cm2": {"B": 3.63, "Sr": 3.63}, "method": "Learned potentials made this structure. NEP89 quenched the two films, and PET-MAD relaxed them, and then, with every mass set to 25 u, melted the middle of the stack at 5000 K, held it at 3200 K for 4.5 ps, cooled it to 1400 K in 9 ps and then to 100 K, and relaxed it. r²SCAN at 500 eV (PAW, Γ point, dipole correction) then relaxed it for up to 12 steps, towards 0.12 eV/Å. Atoms tagged 0 stayed where the potentials put them, and those tagged 2 moved as one body. The undoped stacks' and crystalline oxides' values were calculated beforehand in the DFT code, with the same PAW files. A threshold shift is the vacuum step of a blank, which is the same stack with a layer of HfO₂, less this stack's.", "check_against_measurements": "This method missed its check: for six elements, differences between mean shifts were 0.32 V off, where 0.25 was allowed and predicting no change gives 0.44. That supports a large change's direction, and not its size. The other quantities are unchecked. No measured shift was compared for B. Measured with Sr alone, in other stacks: the most negative of five caps of unknown dose (Kirsch et al., Applied Physics Letters, 2008), whose shifts were 0.25 to 0.6 V in size (Sivasubramani et al., VLSI Symposium 2007).", "limits": "There is no silicon channel, gate metal or fixed charge, and the layer was put at the interface by hand. The potentials have no explicit long-range electrostatics. PET-MAD's energies favour large dipoles more than r²SCAN's do, so it probably exaggerates differences between layers. The slab's free faces can set its gap. The melt's height is fixed by an assumed volume for each oxide, which the added thickness mostly repeats.", "note": "This is one small glass. Its step scatters from glass to glass by 0.6 to 1.2 V, depending on the layer, so only the mean of many is a prediction. A state's shares are as the DFT code divides it among the atoms, and another division would give other shares.", "zero_of_the_shifts": "The blank only adds HfO₂ to HfO₂, which should shift nothing, yet its vacuum step lies 0.26 ± 0.05 V from that of the stack with no layer, for an unknown cause. So the zero of these shifts is unsure by about that much, and those from the blank were mostly more negative than the measured ones.", "threshold_shift_of_all_cells_V": {"mean": -0.779, "standard_error": 0.09, "cells": 127, "mean_from_the_stack_with_no_layer": -0.516}, "r2SCAN": {"vacuum_step_hafnia_less_silica_eV": -0.537, "slab_gap_eV": 3.403, "highest_filled_state_shares": {"Si": 0.0, "O": 0.94, "Hf": 0.06, "B": 0.0, "Sr": 0.0}, "lowest_empty_state_shares": {"Si": 0.0, "O": 0.41, "Hf": 0.59, "B": 0.0, "Sr": 0.0}, "threshold_shift_V": -0.624, "largest_force_left_eV_per_angstrom": 0.071, "dopants": {"B": {"effective_coordination_number": 2.97, "oxygen_bond_angstrom": 1.371, "share_of_its_oxygens_on_Si": 0.45, "share_of_its_oxygens_on_Hf": 0.36}, "Sr": {"effective_coordination_number": 4.98, "oxygen_bond_angstrom": 2.512, "share_of_its_oxygens_on_Si": 0.47, "share_of_its_oxygens_on_Hf": 0.53}}, "Si_O_Si_bridges": 42, "oxygens_on_one_Si": 12, "O_O_bonds": 0}, "structure_from_the_learned_potentials": {"cell_angstrom": [10.5, 10.5, 29.0], "elements": "Si Si O O Si O Si O Si Si O O O O O O Si O O Si O O Si O O O O O Si O O O O Si O O Si Si O O Si O Si Si O O Si Si O O O O O O Si O O O O O O O Si O O Si O Si Si O O Si O O O O O O Hf O Hf O O O Hf O O O O O O O Hf O O Hf O O O Hf O Hf Hf Hf Hf O Hf O Hf Hf O Hf O O O O O Hf O O Hf Hf O O Hf Hf O O O O O O O O O Hf Hf O O O Hf O Hf Hf B O O B B O O B O O O Sr Sr Sr Sr O O O", "tags": "010100001110000111011110010011111110011000011100010101100011100111101110222111122111211111221222111121221221211221212112212121111211122211211112111111111111111111", "positions_angstrom": [[4.026, 0.804, 6.068], [8.852, 4.407, 10.29], [7.85, 9.579, 5.222], [8.054, 5.792, 9.936], [6.425, 9.243, 5.98], [7.815, 1.216, 8.436], [9.622, 6.257, 5.897], [5.628, 2.714, 8.715], [5.028, 7.818, 11.036], [2.676, 2.571, 10.539], [1.554, 5.663, 11.779], [0.784, 2.546, 5.377], [5.471, 4.987, 5.428], [0.204, 5.222, 5.197], [9.85, 6.064, 7.516], [6.075, 7.553, 9.774], [6.898, 2.05, 9.474], [2.107, 9.989, 9.562], [6.724, 6.075, 7.489], [6.662, 6.204, 9.124], [10.149, 4.271, 9.368], [3.572, 3.84, 10.132], [0.701, 4.349, 12.169], [9.876, 7.841, 5.55], [8.093, 5.905, 5.388], [4.717, 9.433, 10.927], [2.8, 4.302, 5.316], [1.184, 4.244, 7.39], [8.426, 3.885, 17.359], [6.198, 1.091, 10.551], [1.58, 6.129, 9.174], [2.094, 2.012, 9.161], [9.408, 10.194, 14.611], [4.701, 4.007, 8.993], [5.647, 5.09, 9.663], [3.598, 0.368, 7.602], [8.024, 10.09, 8.346], [2.047, 6.705, 10.62], [5.631, 7.359, 12.446], [4.524, 2.376, 5.912], [1.084, 0.961, 5.68], [5.212, 10.276, 5.596], [9.383, 9.387, 5.792], [8.992, 9.595, 11.278], [9.572, 4.532, 11.773], [3.656, 1.467, 11.263], [1.238, 4.073, 5.778], [2.177, 0.593, 8.39], [4.113, 4.438, 7.569], [5.328, 0.533, 12.936], [6.049, 7.687, 5.581], [3.618, 7.031, 10.695], [2.629, 0.649, 5.2], [8.2, 9.5, 9.834], [8.071, 0.155, 13.834], [6.734, 9.429, 7.582], [9.28, 9.691, 7.397], [1.032, 0.646, 7.268], [7.843, 3.161, 10.198], [1.49, 3.066, 11.528], [1.168, 8.0, 10.907], [10.432, 10.447, 5.099], [4.257, 4.004, 6.012], [8.212, 0.184, 12.23], [9.264, 3.154, 18.579], [1.384, 9.612, 10.995], [10.417, 10.29, 10.896], [0.467, 5.274, 8.41], [4.975, 0.454, 11.358], [9.12, 8.244, 12.101], [2.076, 9.867, 12.41], [6.55, 6.152, 5.895], [5.388, 9.786, 23.089], [7.854, 8.367, 21.747], [2.838, 9.91, 23.202], [4.84, 3.526, 17.308], [1.189, 2.983, 19.486], [0.062, 1.225, 21.15], [2.758, 2.906, 17.919], [10.361, 9.937, 23.245], [9.69, 1.363, 22.892], [6.524, 8.236, 17.427], [0.09, 8.253, 21.169], [9.5, 5.101, 17.066], [9.457, 4.7, 22.76], [1.842, 4.778, 17.66], [3.369, 2.607, 15.844], [9.344, 6.532, 19.099], [6.621, 2.94, 19.58], [0.112, 4.815, 21.065], [2.949, 6.567, 23.13], [7.878, 4.515, 21.576], [5.41, 1.48, 19.087], [0.453, 3.026, 23.039], [8.322, 6.392, 23.22], [6.609, 9.971, 21.519], [9.255, 0.764, 17.258], [3.646, 0.942, 18.167], [5.281, 5.005, 21.124], [2.589, 6.732, 17.497], [5.417, 1.311, 21.284], [5.307, 7.931, 18.997], [4.093, 8.249, 22.641], [1.783, 3.022, 21.513], [7.724, 10.009, 17.872], [2.606, 8.276, 21.226], [1.494, 9.973, 21.596], [6.79, 9.699, 14.297], [4.145, 1.063, 22.893], [10.27, 1.309, 19.001], [1.356, 6.609, 19.42], [9.515, 8.042, 22.797], [0.262, 6.452, 23.101], [5.246, 8.298, 20.996], [2.683, 4.814, 21.286], [9.053, 10.066, 19.446], [5.67, 1.753, 23.901], [5.575, 4.565, 19.127], [3.652, 8.596, 18.038], [8.54, 2.972, 23.601], [6.819, 6.341, 21.703], [0.164, 4.908, 18.911], [7.928, 0.882, 22.172], [9.063, 8.454, 17.354], [4.212, 4.95, 22.795], [8.042, 6.704, 17.205], [1.198, 1.4, 17.539], [7.56, 6.579, 15.341], [6.642, 6.517, 19.641], [3.369, 3.027, 22.964], [1.197, 10.053, 19.402], [4.434, 9.7, 14.664], [0.649, 4.299, 13.781], [5.441, 6.779, 23.077], [2.623, 1.158, 21.372], [1.576, 6.477, 21.532], [0.055, 0.997, 15.699], [1.153, 8.246, 17.436], [5.901, 4.306, 23.581], [5.68, 2.612, 15.189], [2.306, 10.038, 17.607], [7.888, 3.018, 16.143], [10.324, 8.275, 18.988], [6.73, 2.82, 22.662], [0.483, 3.128, 14.505], [7.167, 4.849, 17.784], [4.383, 6.184, 18.355], [4.675, 2.935, 16.084], [7.046, 2.407, 15.276], [7.658, 1.656, 14.312], [6.272, 9.991, 19.491], [5.492, 10.121, 13.993], [6.475, 0.969, 17.465], [1.685, 10.277, 15.657], [3.97, 3.148, 19.516], [7.889, 6.526, 12.893], [1.344, 8.334, 14.201], [3.011, 1.109, 13.879], [5.258, 7.506, 15.091], [2.917, 6.958, 15.612], [0.702, 1.903, 13.918], [0.092, 3.055, 15.788]]}, "structure_after_r2SCAN": {"cell_angstrom": [10.5, 10.5, 29.0], "elements": "Si Si O O Si O Si O Si Si O O O O O O Si O O Si O O Si O O O O O Si O O O O Si O O Si Si O O Si O Si Si O O Si Si O O O O O O Si O O O O O O O Si O O Si O Si Si O O Si O O O O O O Hf O Hf O O O Hf O O O O O O O Hf O O Hf O O O Hf O Hf Hf Hf Hf O Hf O Hf Hf O Hf O O O O O Hf O O Hf Hf O O Hf Hf O O O O O O O O O Hf Hf O O O Hf O Hf Hf B O O B B O O B O O O Sr Sr Sr Sr O O O", "tags": "010100001110000111011110010011111110011000011100010101100011100111101110222111122111211111221222111121221221211221212112212121111211122211211112111111111111111111", "positions_angstrom": [[4.026, 0.804, 6.068], [8.832, 4.433, 10.283], [7.85, 9.579, 5.222], [8.029, 5.816, 9.927], [6.425, 9.243, 5.98], [7.815, 1.216, 8.436], [9.622, 6.257, 5.897], [5.628, 2.714, 8.715], [4.947, 7.886, 10.956], [2.629, 2.611, 10.498], [1.521, 5.718, 11.695], [0.784, 2.546, 5.377], [5.471, 4.987, 5.428], [0.204, 5.222, 5.197], [9.85, 6.064, 7.516], [6.026, 7.572, 9.737], [6.891, 2.053, 9.479], [2.043, 10.016, 9.568], [6.724, 6.075, 7.489], [6.636, 6.22, 9.116], [10.144, 4.294, 9.38], [3.562, 3.857, 10.119], [0.674, 4.418, 12.122], [9.876, 7.841, 5.55], [8.093, 5.905, 5.388], [4.668, 9.494, 10.835], [2.8, 4.302, 5.316], [1.184, 4.244, 7.39], [7.963, 4.068, 17.179], [6.148, 1.145, 10.569], [1.598, 6.147, 9.103], [2.079, 2.038, 9.114], [9.18, 10.272, 14.508], [4.702, 4.008, 8.991], [5.634, 5.102, 9.667], [3.598, 0.368, 7.602], [8.024, 10.09, 8.346], [1.977, 6.772, 10.547], [5.499, 7.427, 12.384], [4.524, 2.376, 5.912], [1.084, 0.961, 5.68], [5.212, 10.276, 5.596], [9.383, 9.387, 5.792], [8.901, 9.626, 11.291], [9.536, 4.568, 11.764], [3.563, 1.478, 11.218], [1.238, 4.073, 5.778], [2.177, 0.593, 8.39], [4.113, 4.438, 7.569], [5.146, 0.549, 12.914], [6.049, 7.687, 5.581], [3.533, 7.135, 10.605], [2.629, 0.649, 5.2], [8.161, 9.466, 9.826], [7.817, 0.202, 13.766], [6.734, 9.429, 7.582], [9.28, 9.691, 7.397], [1.032, 0.646, 7.268], [7.84, 3.174, 10.186], [1.452, 3.124, 11.485], [1.011, 8.02, 10.756], [10.432, 10.447, 5.099], [4.257, 4.004, 6.012], [8.021, 0.201, 12.167], [8.77, 3.315, 18.4], [1.26, 9.615, 10.958], [10.311, 10.344, 10.898], [0.467, 5.274, 8.41], [4.895, 0.498, 11.326], [9.075, 8.314, 12.187], [1.92, 9.806, 12.393], [6.55, 6.152, 5.895], [4.844, 9.976, 22.913], [7.31, 8.557, 21.57], [2.294, 10.1, 23.026], [4.474, 3.572, 17.159], [0.695, 3.167, 19.3], [-0.482, 1.428, 20.97], [2.296, 3.081, 17.728], [9.817, 10.127, 23.069], [9.146, 1.553, 22.716], [6.061, 8.422, 17.255], [-0.452, 8.426, 20.99], [9.047, 5.274, 16.902], [8.913, 4.89, 22.584], [1.397, 4.952, 17.51], [2.962, 2.786, 15.654], [8.863, 6.716, 18.917], [6.134, 3.133, 19.48], [-0.424, 5.001, 20.88], [2.405, 6.757, 22.954], [7.334, 4.705, 21.4], [4.958, 1.68, 18.893], [-0.091, 3.216, 22.863], [7.779, 6.582, 23.044], [6.065, 10.161, 21.343], [8.83, 0.927, 17.062], [3.2, 1.118, 17.994], [4.737, 5.219, 20.937], [2.128, 6.903, 17.346], [4.874, 1.501, 21.108], [4.846, 8.12, 18.818], [3.549, 8.439, 22.465], [1.239, 3.212, 21.337], [7.268, 10.185, 17.679], [2.062, 8.466, 21.05], [0.95, 10.163, 21.42], [6.588, 9.722, 14.267], [3.601, 1.253, 22.717], [9.78, 1.49, 18.827], [0.857, 6.794, 19.235], [8.971, 8.232, 22.621], [-0.281, 6.642, 22.925], [4.713, 8.484, 20.814], [2.139, 5.004, 21.11], [8.559, 10.251, 19.263], [5.126, 1.943, 23.725], [5.097, 4.747, 18.962], [3.149, 8.748, 17.966], [7.996, 3.162, 23.425], [6.275, 6.531, 21.527], [-0.307, 5.077, 18.732], [7.384, 1.072, 21.995], [8.602, 8.625, 17.174], [3.668, 5.14, 22.619], [7.553, 6.889, 17.111], [0.756, 1.565, 17.399], [7.137, 6.686, 15.231], [6.166, 6.696, 19.451], [2.825, 3.217, 22.788], [0.697, 10.23, 19.243], [4.238, 9.8, 14.696], [0.657, 4.431, 13.732], [4.897, 6.969, 22.901], [2.079, 1.348, 21.196], [1.032, 6.667, 21.356], [-0.283, 1.191, 15.57], [0.682, 8.432, 17.248], [5.357, 4.496, 23.405], [5.287, 2.644, 15.021], [1.861, 10.202, 17.49], [7.467, 3.247, 15.916], [9.851, 8.457, 18.804], [6.186, 3.01, 22.486], [0.291, 3.28, 14.41], [6.704, 5.003, 17.632], [3.964, 6.356, 18.092], [4.286, 3.018, 15.92], [6.662, 2.482, 15.144], [7.354, 1.685, 14.258], [5.786, 10.177, 19.295], [5.29, 10.168, 13.998], [6.071, 1.188, 17.285], [1.342, 10.458, 15.532], [3.479, 3.359, 19.317], [7.705, 6.583, 12.9], [0.72, 8.492, 14.175], [2.766, 1.13, 13.787], [4.792, 7.496, 14.897], [2.436, 7.123, 15.472], [0.433, 2.047, 13.802], [-0.218, 3.249, 15.65]]}, "run_times": ["melt and quench of 2 cells with the learned potential PET-MAD, 64 runs (162 atoms): 2,868 to 6,389 s each on 4 vCPUs (AMD EPYC).", "r²SCAN relaxation, 128 runs (162 atoms): 114 to 1,656 s each on 16 vCPUs (AMD EPYC, Intel Xeon).", "HSE06 single point, 4 runs (162 atoms): 556 to 766 s each on 16 vCPUs (AMD EPYC, Intel Xeon)."]}